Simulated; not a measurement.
{"formula": "AuSbO4", "space_group": "Cc", "property": "Mössbauer parameters", "of": {"nucleus": "197Au"}, "method": {"name": "r²SCAN", "program": "dft", "known_error": "Those of linear gold(I) were 11 to 38% too small, and those of square-planar gold(III) up to 1.9 mm/s off, most of all where the measured one is near zero."}, "notes": ["Spin–orbit coupling is left out, which can move the gradients at and beside Au and Sb. In our tests it moved some heavy elements' by next to nothing, and Bi's in Bi₂Se₃ by over half.", "The remaining notes are on the crystal's structure and ground state.", "With spin–orbit coupling a gap in r²SCAN is usually too narrow, so it needn't be nearer the real one than the gap without."], "caution": "The crystal's structure or ground state is in some doubt; see the notes after the results.", "values": {"sites": {"Au": {"isomer_shift_mm_per_s": null, "quadrupole_splitting_mm_per_s": -2.2, "Vzz_1e21_V_per_m2": -20.4, "asymmetry": 0.31, "Vzz_axis": "at 84° to its shortest bond (to O)"}}}, "structure": {"cell": {"a": 6.79, "b": 8.841, "c": 5.526, "beta": 118.63}, "sites": [["Au", "4a", 0, 0.1133, 0], ["Sb", "4a", 0.022, 0.3668, 0.5155], ["O", "4a", 0.1416, 0.2375, 0.3344], ["O", "4a", 0.192, 0.2169, 0.8453], ["O", "4a", 0.3258, 0.4813, 0.6613], ["O", "4a", 0.4198, 0.0227, 0.2314]], "relaxed_in": "r²SCAN", "starting_structure": "a calculated one from the Alexandria database"}, "ground_state": {"method": "r²SCAN", "program": "dft", "energy_above_hull_meV_per_atom": 78, "magnetic_order": "none"}, "notes_on_the_results": {"notes": ["The parameters are for atoms at rest. Velocities are for the γ ray of 77.3 keV. The splitting has the sign of eQVzz, for the ground level's tabulated quadrupole moment Q of +547 mb (Stone, IAEA, INDC(NDS)-0833, 2021).", "At Au the isomer shift comes out as −0.70 mm/s.", "By Löwdin's projections in the DFT code, Au's d orbitals hold 8.97 electrons, and dxy + dx²−y² − (dxz + dyz)/2 − dz² is −0.75, with z along the axis of Vzz. These counts move charge from anions to cations, so they compare only between sites with like neighbours, and to about 0.03 electron. A positive imbalance makes Vzz more positive, but uneven p orbitals, which aren't counted, often outweigh it.", "The isomer shift is against a source in Pt, from the density at the nucleus by a straight line that is fitted to the measured shifts of 12 sites. It misses those by nearly a fifth of their range, so the shift isn't given as a value.", "The remaining notes are on the crystal's structure and ground state.", "Another structure of this formula, one from Alexandria in space group Cmmm, lies 35 meV per atom below the crystal.", "In our tests on compounds of Rh, Ir, Pd, Pt or Au with oxygen or a halogen, so narrow a gap in r²SCAN was typically 45 to 65% narrower than HSE06's, which may itself be too wide."]}, "run_times": {"this_property": ["r²SCAN single point with electric field gradients (12 atoms, 294 k-points): 23 s on 4 vCPUs (Intel Xeon).", "r²SCAN single point (12 atoms, 294 k-points): 54 s on 4 vCPUs (Intel Xeon).", "Together these used 5.1 vCPU-minutes."]}}